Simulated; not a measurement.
{"series": "Permittivity and gap: perovskite SrTiO₃ with 1 Zr for Ti in 4 formula units, as a (001) film under biaxial strain", "what_changes": "the strain", "about": "These values are gathered from the members' own records, and the series may have further members that aren't given here. A pair of members is compared in the methods that have both. The methods disagree on it if two put it in opposite orders, each by more than any stated margin, and it's otherwise too close to tell if one is within that margin. Signs are counted likewise. A percentage is null where the mean size is within the margin. Agreement between methods doesn't show that they're right.", "quantities": [{"quantity": "1000 over the static permittivity normal to the film", "methods_and_checks": ["DFT in VASP at 0 K, in small ordered cells, from structures that the learned potential PET-MAD proposed. Each functional has its own relaxations. A ferroelectric cell's permittivity is that of one frozen domain. So a dopant or strain that makes it more polar can lower it here, and yet raise it at room temperature, by bringing the Curie point nearer. No such permittivity has a check against measurements. Of the checks against measurements that bear on such cells, r²SCAN+rVV10 passed 2 and missed 4, as the members' records say. It missed the check of changes with doping and alloying. A doped cell is one arrangement in one shape of cell, either of which can decide the sign of a change. Undoped SrTiO₃ is slightly ferroelectric here in r²SCAN+rVV10 and PBEsol, but not in the LDA, so a change that undoes this can raise its permittivity. The real crystal isn't polar even when cold, because of its ions' quantum motion, which is left out here."]}, {"quantity": "1000 over the mean static permittivity", "methods_and_checks": ["DFT in VASP at 0 K, in small ordered cells, from structures that the learned potential PET-MAD proposed. Each functional has its own relaxations. A ferroelectric cell's permittivity is that of one frozen domain. So a dopant or strain that makes it more polar can lower it here, and yet raise it at room temperature, by bringing the Curie point nearer. No such permittivity has a check against measurements. Of the checks against measurements that bear on such cells, r²SCAN+rVV10 passed 2 and missed 4, as the members' records say. It missed the check of changes with doping and alloying. A doped cell is one arrangement in one shape of cell, either of which can decide the sign of a change. Undoped SrTiO₃ is slightly ferroelectric here in r²SCAN+rVV10 and PBEsol, but not in the LDA, so a change that undoes this can raise its permittivity. The real crystal isn't polar even when cold, because of its ions' quantum motion, which is left out here."]}, {"quantity": "the permittivity between fields of ±1 MV/cm normal to the film", "methods_and_checks": ["DFT in VASP at 0 K, in small ordered cells, from structures that the learned potential PET-MAD proposed. Each functional has its own relaxations. Of the checks against measurements that bear on such cells, r²SCAN+rVV10 passed none and missed 1, as the members' records say. A doped cell is one arrangement in one shape of cell, either of which can decide the sign of a change."], "agreement": {"margin": 3.7, "all methods": {"on_each_pair's_order": {"agree": 15, "disagree": 2, "too_close_to_tell": 4}}}}, {"quantity": "the gap, in eV", "methods_and_checks": ["DFT in VASP at 0 K, in small ordered cells, from structures that the learned potential PET-MAD proposed. Each functional has its own relaxations, but for the hybrids and any G₀W₀, which are on the r²SCAN+rVV10 structures. Of the checks against measurements that bear on such cells, HSE06 passed 1 and missed none, as the members' records say. A doped cell is one arrangement in one shape of cell, either of which can decide the sign of a change."]}]}